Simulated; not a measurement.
{"molecule": "MoO2(OEt)", "what": "How ethoxodioxomolybdenum ionises, takes up an electron and breaks into ions, in the gas", "formula": "C2H5MoO3", "ligands": {"OEt": "ethoxo"}, "about": "Each species is calculated as one molecule in vacuum, in its lowest form found. Molecules are chosen to fill series, and some have never been made.", "series": ["The ions of MoO2X, in the gas", "The ions of MoOₙ(OEt), in the gas", "Ions by the loss of O from MoO2X, in the gas", "Ions by the loss of X from MoO2X, in the gas", "Ions by the loss of OEt from MoOₙ(OEt), in the gas"], "method": {"program": "PySCF 2.15.1, with density fitting. Our own code converges most of its orbitals, by direct minimisation, moves the atoms, and does some of its sums in a faster order.", "structures": "Relaxed in ωB97X-D3(BJ) and def2-TZVP (def2-SVP on C and H past 12 atoms), with core potentials beyond Kr, and with diffuse s and p functions for an anion. Differences of its forces gave the harmonic vibrations. Hirshfeld's charges and spins rest on spherical, spin-restricted Hartree–Fock atoms in their ground configurations, with fractional fillings.", "search": "A neutral's shapes, conformers and spins were searched with the learned potential OrbMol-v2, and then with DFT. Each ion was relaxed in its likely spins, first in def2-SVP, from the neutral's structure, from forms that the potential proposed and, with up to 8 atoms, from stretched and bent ones. It's the lowest form that any start reached, even if its bonds changed. Other isomers weren't searched for, and may lie lower.", "energies": "Differences of single points on those structures, with all electrons and scalar relativity (X2C), in x2c-TZVPPall with diffuse s, p and d functions (on H, x2c-TZVPall with a diffuse s). Each electronic state is the lowest found in ωB97X-D3(BJ), and the other methods start from it. Open shells are unrestricted, and so is a singlet where that was found to lower it. The main method is ωB97M-V, whose VV10 term is added after convergence, and B2GP-PLYP is a double hybrid. Each species has the spin that is lowest in ωB97M-V, unless all three other functionals put another lower. PBE0, and r²SCAN more so, tend to spread a hole or an extra electron too widely, which makes such ions too stable. An anion counts only if it holds its electron, in ωB97M-V and at its own structure, since the energy of one that doesn't depends on the basis.", "CCSD(T)": "On BHandHLYP's determinant of the same state, in x2c-QZVPPall with diffuse s to f functions (on H, x2c-TZVPPall with diffuse s and p). The empty orbitals are cut to the natural ones with fillings over about 10⁻⁴, and MP2 adds the rest. The valence is correlated, with the outer core of groups 1 to 12 and the filled d shell of groups 13 and 14. It isn't extrapolated to a complete basis.", "shared_terms": "Every method's value includes the same spin–orbit shift, from two-component X2C with Boettger's screening, in a split-valence basis, with 30% exact and 70% non-collinear Slater exchange, whose spin part is scaled where a transition metal's spin would otherwise change. In tests that scaling itself lowered a state by up to 0.14 eV (2% of an ionisation energy), and which states had it isn't recorded. The shift can also miss much of a degenerate level's lowering, which matters most in small radicals of heavy metals. Adiabatic values and thresholds are for 0 K, with the same unscaled zero-point energies. Vertical ones have none. An affinity is positive where the anion lies below the neutral.", "neutrals_whose_search_was_refined_in_PBE0-D3(BJ)_in_dft": ["MoO2(OEt)", "MoO2", "OEt"]}, "checks_against_measurements": ["On 24 measured vertical ionisation energies of transition metals' compounds (d⁰ and d¹⁰ halides and oxides, metallocenes and two carbonyls), ωB97M-V is off by a mean of 0.22 eV (2.3%), which passes the limit of 5% that was set beforehand, as do its trends. It had no case like this one, so this counts as unchecked.", "On 23 measured adiabatic ionisation energies of transition metals' compounds (small oxides, carbonyls, Cp compounds and three monofluorides), ωB97M-V is off by a mean of 0.22 eV (2.9%), which passes the limit of 5% that was set beforehand, as do its trends. It had no case like this one, so this counts as unchecked.", "On 36 measured adiabatic electron affinities of transition metals' compounds (mostly oxides and carbonyls, with only two halides), ωB97M-V is off by a mean of 0.20 eV (9.8%), which passes the limit of 12% that was set beforehand, as do its trends. It had no case like this one, so this counts as unchecked.", "On 14 measured vertical detachment energies (two thirds of them of metal halides' closed-shell anions), ωB97M-V is off by a mean of 0.13 eV (2.7%), but that is too few to judge. It gave no value for 1 more. Its mean signed error is -2.0%, and its largest is 0.22 eV. Its differences between related molecules are 17% off, and 5 of the 5 that are clearly not zero have the right sign. The other methods' mean errors are PBE0-D3(BJ) 11.1% on 14, r²SCAN-D4 15.0% on 14, B2GP-PLYP-D3(BJ) 5.4% on 14, CCSD(T) 1.2% on 14.", "On 16 measured thresholds of dissociative ionisation (of halomethanes, three hydrides and three carbonyls), ωB97M-V is off by a mean of 0.25 eV (2.1%), which passes the limit of 3% that was set beforehand, as do its trends. It had no case like this one, so this counts as unchecked.", "Vertical affinities and the other thresholds have no check of their own."], "check_of_the_search": "120 of these molecules, of up to 25 atoms, were drawn at random and calculated again from other starts, with twice the search. Of 63 main-group ones, 59 kept their ionisation energies and adiabatic affinity within 0.05 eV (about 0.5% of an ionisation energy), and in 1 a value changed by over 0.2 eV or only one search found the ion. Of 57 with a transition metal, 54 kept their ionisation energies and adiabatic affinity within 0.05 eV (about 0.5% of an ionisation energy), and in none a value changed by over 0.2 eV or only one search found the ion.", "check_in_a_second_code": "Psi4 1.11 repeated ωB97M-V's single points for 56 small molecules drawn at random, from its own first guess and with no search for the electronic state. Of 99 adiabatic ionisation energies and affinities, 88 agree within 0.02 eV (about 0.2% of an ionisation energy, or 1% of an affinity), and 9 differ by over 0.1 eV. In 8 of those Psi4's total energies are the higher, as they would be if it stopped in a higher state. The median difference is 0.3 meV. ", "doubts": ["Some of these results are doubtful; see the notes after them."], "ionisation": {"vertical_ionisation_energy": {"eV": {"ωB97M-V": 8.93, "PBE0-D3(BJ)": 8.85, "r²SCAN-D4": 8.66, "B2GP-PLYP-D3(BJ)": 8.45, "CCSD(T)": 8.7}, "agreement": "They agree on its sign, and span 0.48 eV (5% of ωB97M-V's).", "of_which_eV": {"spin–orbit": 0.0}}, "adiabatic_ionisation_energy": {"eV": {"ωB97M-V": 8.6, "PBE0-D3(BJ)": 8.49, "r²SCAN-D4": 8.35, "B2GP-PLYP-D3(BJ)": 8.19, "CCSD(T)": 8.43}, "agreement": "They agree on its sign, and span 0.41 eV (5% of ωB97M-V's).", "of_which_eV": {"zero-point": 0.02, "spin–orbit": 0.0}}, "the_ion's_relaxation_from_the_neutral's_structure_in_ωB97M-V_eV": -0.35, "the_orbital_that_is_emptied_in_ωB97M-V": {"percent_on": {"Mo 4d": 56, "O 2p": 20, "Mo 5s": 19, "beyond the free atoms' filled and partly filled shells": 6}, "rms_radius_Å": 1.4, "without_that_electron_it_is_a": "singlet"}}, "attachment": {"vertical_electron_affinity": {"eV": {"ωB97M-V": 1.67, "PBE0-D3(BJ)": 1.47, "r²SCAN-D4": 1.35, "B2GP-PLYP-D3(BJ)": 1.45, "CCSD(T)": 1.6}, "agreement": "They agree on its sign, and span 0.32 eV (19% of ωB97M-V's).", "of_which_eV": {"spin–orbit": 0.0}}, "adiabatic_electron_affinity": {"eV": {"ωB97M-V": 1.91, "PBE0-D3(BJ)": 1.68, "r²SCAN-D4": 1.58, "B2GP-PLYP-D3(BJ)": 1.71, "CCSD(T)": 1.87}, "agreement": "They agree on its sign, and span 0.33 eV (17% of ωB97M-V's).", "of_which_eV": {"zero-point": 0.04, "spin–orbit": 0.0}}, "anion's_vertical_detachment_energy": {"eV": {"ωB97M-V": 2.02, "PBE0-D3(BJ)": 1.79, "r²SCAN-D4": 1.64, "B2GP-PLYP-D3(BJ)": 1.78, "CCSD(T)": 1.9}, "agreement": "They agree on its sign, and span 0.38 eV (19% of ωB97M-V's).", "of_which_eV": {"spin–orbit": 0.0}}, "the_ion's_relaxation_from_the_neutral's_structure_in_ωB97M-V_eV": -0.2, "the_extra_electron's_orbital_in_the_relaxed_anion_in_ωB97M-V": {"percent_on": {"Mo 4d": 62, "Mo 5s": 26, "O 2p": 10}, "rms_radius_Å": 1.6, "without_that_electron_it_is_a": "doublet"}}, "breaking": {"a_threshold_is": "The least energy that an electron has to bring, for two parts at rest in their lowest forms. An ion can appear later than that, since no barrier or rate of breaking is calculated, and attachment happens only at the molecule's resonances, which aren't calculated either. A negative threshold means that the step gives out energy. To break a bond into neutrals or an ion pair, an electron usually has to excite the molecule first, which can take several eV more than the energy given. Only the breaks that are listed were calculated, and another, such as one within a ligand or the loss of H2 or HX, may need less.", "breaks": [{"parts": [{"species": "MoO(OEt)", "name": "ethoxooxomolybdenum", "spins": {"MoO(OEt)": "quartet", "MoO(OEt)⁺": "triplet", "MoO(OEt)⁻": "triplet"}, "in_ωB97M-V_eV": {"adiabatic ionisation energy": 7.52, "adiabatic electron affinity": 1.04}}, {"species": "O", "name": "oxygen atom", "spins": {"O": "triplet", "O⁺": "quartet", "O⁻": "doublet"}, "in_ωB97M-V_eV": {"adiabatic ionisation energy": 13.79, "adiabatic electron affinity": 1.47}}], "thresholds": [{"bond dissociation energy at 0 K": "MoO2(OEt) → MoO(OEt) + O", "eV": {"ωB97M-V": 6.19, "PBE0-D3(BJ)": 6.14, "r²SCAN-D4": 6.56, "B2GP-PLYP-D3(BJ)": 6.57, "CCSD(T)": 6.44}, "agreement": "They agree on its sign, and span 0.43 eV (7% of ωB97M-V's).", "of_which_eV": {"zero-point": -0.09, "spin–orbit": 0.0}}, {"dissociative ionisation": "e⁻ + MoO2(OEt) → MoO(OEt)⁺ + O + 2 e⁻", "eV": {"ωB97M-V": 13.71, "PBE0-D3(BJ)": 13.75, "r²SCAN-D4": 14.2, "B2GP-PLYP-D3(BJ)": 14.03, "CCSD(T)": 14.06}, "agreement": "They agree on its sign, and span 0.49 eV (4% of ωB97M-V's).", "of_which_eV": {"zero-point": -0.09, "spin–orbit": 0.0}, "dissociation_energy_of_MoO2(OEt)⁺_into_these_in_ωB97M-V_eV": 5.11}, {"dissociative ionisation": "e⁻ + MoO2(OEt) → MoO(OEt) + O⁺ + 2 e⁻", "eV": {"ωB97M-V": 19.98, "PBE0-D3(BJ)": 19.97, "r²SCAN-D4": 20.25, "B2GP-PLYP-D3(BJ)": 20.22, "CCSD(T)": 19.94}, "agreement": "They agree on its sign, and span 0.31 eV (2% of ωB97M-V's).", "of_which_eV": {"zero-point": -0.09, "spin–orbit": 0.0}, "dissociation_energy_of_MoO2(OEt)⁺_into_these_in_ωB97M-V_eV": 11.38}, {"dissociative attachment": "e⁻ + MoO2(OEt) → MoO(OEt)⁻ + O", "eV": {"ωB97M-V": 5.16, "PBE0-D3(BJ)": 5.35, "r²SCAN-D4": 5.82, "B2GP-PLYP-D3(BJ)": 5.65, "CCSD(T)": 5.42}, "agreement": "They agree on its sign, and span 0.66 eV (13% of ωB97M-V's).", "of_which_eV": {"zero-point": -0.12, "spin–orbit": 0.0}, "dissociation_energy_of_MoO2(OEt)⁻_into_these_in_ωB97M-V_eV": 7.06}, {"dissociative attachment": "e⁻ + MoO2(OEt) → MoO(OEt) + O⁻", "eV": {"ωB97M-V": 4.72, "PBE0-D3(BJ)": 4.78, "r²SCAN-D4": 5.07, "B2GP-PLYP-D3(BJ)": 5.2, "CCSD(T)": 5.04}, "agreement": "They agree on its sign, and span 0.48 eV (10% of ωB97M-V's).", "of_which_eV": {"zero-point": -0.09, "spin–orbit": 0.0}, "dissociation_energy_of_MoO2(OEt)⁻_into_these_in_ωB97M-V_eV": 6.63}, {"ion pair": "e⁻ + MoO2(OEt) → MoO(OEt)⁺ + O⁻ + e⁻", "eV": {"ωB97M-V": 12.24, "PBE0-D3(BJ)": 12.38, "r²SCAN-D4": 12.71, "B2GP-PLYP-D3(BJ)": 12.66, "CCSD(T)": 12.66}, "agreement": "They agree on its sign, and span 0.47 eV (4% of ωB97M-V's).", "of_which_eV": {"zero-point": -0.09, "spin–orbit": 0.0}}]}, {"parts": [{"species": "MoO2", "name": "molybdenum dioxide", "spins": {"MoO2": "triplet", "MoO2⁺": "doublet", "MoO2⁻": "quartet"}, "in_ωB97M-V_eV": {"adiabatic ionisation energy": 8.63, "adiabatic electron affinity": 2.09}}, {"species": "OEt", "name": "ethoxyl radical", "spins": {"OEt": "doublet", "OEt⁺": "singlet", "OEt⁻": "singlet"}, "in_ωB97M-V_eV": {"adiabatic ionisation energy, to OEt⁺ (rearranged)": 6.28, "adiabatic electron affinity": 1.55}, "notes": ["OEt⁺ has 1 stretched or broken C–H bond (1.89 Å) and 1 new O–H contact at a bonding distance (0.98 Å).", "In the search's def2-SVP, the lowest form with the neutral's bonds is a triplet 3.9 eV higher, which may not be a minimum."]}], "thresholds": [{"bond dissociation energy at 0 K": "MoO2(OEt) → MoO2 + OEt", "eV": {"ωB97M-V": 4.39, "PBE0-D3(BJ)": 4.3, "r²SCAN-D4": 4.37, "B2GP-PLYP-D3(BJ)": 4.58, "CCSD(T)": 4.6}, "agreement": "They agree on its sign, and span 0.30 eV (7% of ωB97M-V's).", "of_which_eV": {"zero-point": -0.19, "spin–orbit": 0.0}}, {"dissociative ionisation": "e⁻ + MoO2(OEt) → MoO2⁺ + OEt + 2 e⁻", "eV": {"ωB97M-V": 13.02, "PBE0-D3(BJ)": 12.99, "r²SCAN-D4": 13.02, "B2GP-PLYP-D3(BJ)": 13.18, "CCSD(T)": 13.06}, "agreement": "They agree on its sign, and span 0.19 eV (1% of ωB97M-V's).", "of_which_eV": {"zero-point": -0.18, "spin–orbit": 0.0}, "dissociation_energy_of_MoO2(OEt)⁺_into_these_in_ωB97M-V_eV": 4.42}, {"dissociative ionisation": "e⁻ + MoO2(OEt) → MoO2 + OEt⁺ (rearranged) + 2 e⁻", "eV": {"ωB97M-V": 10.67, "PBE0-D3(BJ)": 10.71, "r²SCAN-D4": 10.81, "B2GP-PLYP-D3(BJ)": 10.87, "CCSD(T)": 10.91}, "agreement": "They agree on its sign, and span 0.24 eV (2% of ωB97M-V's).", "of_which_eV": {"zero-point": -0.07, "spin–orbit": 0.0}, "dissociation_energy_of_MoO2(OEt)⁺_into_these_in_ωB97M-V_eV": 2.07}, {"dissociative attachment": "e⁻ + MoO2(OEt) → MoO2⁻ + OEt", "eV": {"ωB97M-V": 2.3, "PBE0-D3(BJ)": 2.25, "r²SCAN-D4": 2.4, "B2GP-PLYP-D3(BJ)": 2.71, "CCSD(T)": 2.53}, "agreement": "They agree on its sign, and span 0.46 eV (20% of ωB97M-V's).", "of_which_eV": {"zero-point": -0.21, "spin–orbit": 0.0}, "dissociation_energy_of_MoO2(OEt)⁻_into_these_in_ωB97M-V_eV": 4.21}, {"dissociative attachment": "e⁻ + MoO2(OEt) → MoO2 + OEt⁻", "eV": {"ωB97M-V": 2.84, "PBE0-D3(BJ)": 2.84, "r²SCAN-D4": 2.87, "B2GP-PLYP-D3(BJ)": 2.97, "CCSD(T)": 2.94}, "agreement": "They agree on its sign, and span 0.13 eV (5% of ωB97M-V's).", "of_which_eV": {"zero-point": -0.18, "spin–orbit": 0.0}, "dissociation_energy_of_MoO2(OEt)⁻_into_these_in_ωB97M-V_eV": 4.75}, {"ion pair": "e⁻ + MoO2(OEt) → MoO2⁻ + OEt⁺ (rearranged) + e⁻", "eV": {"ωB97M-V": 8.58, "PBE0-D3(BJ)": 8.65, "r²SCAN-D4": 8.84, "B2GP-PLYP-D3(BJ)": 9.0, "CCSD(T)": 8.84}, "agreement": "They agree on its sign, and span 0.42 eV (5% of ωB97M-V's).", "of_which_eV": {"zero-point": -0.09, "spin–orbit": 0.0}}]}], "notes": ["In ωB97M-V the lowest dissociative ionisation here is e⁻ + MoO2(OEt) → MoO2 + OEt⁺ (rearranged) + 2 e⁻, at 10.67 eV. It's the lowest in the other methods too.", "Of the thresholds given, the lowest whose ion keeps its own bonds is e⁻ + MoO2(OEt) → MoO2⁺ + OEt + 2 e⁻, at 13.02 eV.", "In ωB97M-V the lowest dissociative attachment here is e⁻ + MoO2(OEt) → MoO2⁻ + OEt, at 2.30 eV. It's the lowest in the other methods too."]}, "structures": [{"species": "MoO2(OEt)", "spin": "doublet", "⟨S²⟩_in_ωB97M-V": 0.75, "in_ωB97X-D3(BJ)": {"parts": [{"part": "Mo", "count": 1, "Hirshfeld_charge_e": 0.88, "Hirshfeld_spin": 0.94}, {"part": "O", "count": 2, "distances_Å": {"Mo–O": 1.681}, "Hirshfeld_charge_e": -0.38, "Hirshfeld_spin": 0.02}, {"part": "OEt", "count": 1, "distances_Å": {"Mo–O": 1.854}, "Hirshfeld_charge_e": -0.12, "Hirshfeld_spin": 0.01}], "angles_degrees": {"O–Mo–O": [113, 117, 120]}, "zero_point_energy_eV": 2.094, "atoms_Å": "Mo 0.000 0.000 0.000; O 0.054 -1.555 0.635; O 0.980 0.197 -1.353; C -1.716 2.455 -1.762; C -2.452 1.781 -0.621; O -1.606 0.917 0.127; H -1.316 1.715 -2.459; H -2.395 3.114 -2.308; H -0.884 3.056 -1.385; H -3.290 1.182 -0.990; H -2.850 2.518 0.083"}}, {"species": "MoO2(OEt)⁺", "spin": "singlet", "spins_relaxed": ["singlet", "triplet"], "starts_relaxed": {"by the learned potential": 30, "by DFT": 4}, "in_ωB97X-D3(BJ)": {"parts": [{"part": "Mo", "count": 1, "Hirshfeld_charge_e": 1.33}, {"part": "O", "count": 2, "distances_Å": {"Mo–O": 1.649}, "Hirshfeld_charge_e": -0.23}, {"part": "OEt", "count": 1, "distances_Å": {"Mo–O": 1.781}, "Hirshfeld_charge_e": 0.12}], "angles_degrees": {"O–Mo–O": [106, 109, 110]}, "zero_point_energy_eV": 2.113, "atoms_Å": "Mo 0.000 0.000 0.000; O 0.171 -1.637 0.109; O 1.269 0.532 -0.909; C -1.307 1.146 -3.128; C -2.263 0.697 -2.053; O -1.534 0.380 -0.821; H -0.598 0.356 -3.387; H -1.885 1.384 -4.024; H -0.761 2.044 -2.832; H -2.804 -0.214 -2.307; H -2.970 1.474 -1.758"}}, {"species": "MoO2(OEt)⁻", "spin": "singlet", "spins_relaxed": ["singlet", "triplet"], "electronic_energies_of_other_low_spins_over_this_one_eV": {"triplet": {"ωB97M-V": 0.28, "PBE0-D3(BJ)": 0.12, "r²SCAN-D4": 0.17, "B2GP-PLYP-D3(BJ)": 0.36}}, "starts_relaxed": {"by the learned potential": 52, "by DFT": 6}, "in_ωB97X-D3(BJ)": {"parts": [{"part": "Mo", "count": 1, "Hirshfeld_charge_e": 0.38}, {"part": "O", "count": 2, "distances_Å": {"Mo–O": 1.715}, "Hirshfeld_charge_e": -0.52}, {"part": "OEt", "count": 1, "distances_Å": {"Mo–O": 1.913}, "Hirshfeld_charge_e": -0.35}], "angles_degrees": {"O–Mo–O": [117, 120, 122]}, "zero_point_energy_eV": 2.058, "atoms_Å": "Mo 0.000 0.000 0.000; O 0.745 -1.237 0.925; O 0.854 0.585 -1.372; C -2.134 2.347 -1.222; C -2.610 1.645 0.043; O -1.713 0.684 0.509; H -1.977 1.621 -2.023; H -2.869 3.092 -1.550; H -1.176 2.843 -1.043; H -3.579 1.160 -0.149; H -2.775 2.390 0.837"}}], "notes_on_the_results": {"doubts": ["ωB97M-V is 0.42 eV from CCSD(T) for e⁻ + MoO2(OEt) → MoO(OEt)⁺ + O⁻ + e⁻, so the main value is unsure.", "CCSD(T) is unsure, since its triples move it by 0.78 eV for e⁻ + MoO2(OEt) → MoO(OEt) + O⁺ + 2 e⁻ (and over 0.6 eV for 1 more threshold).", "In the reference determinant of B2GP-PLYP-D3(BJ), MoO2⁺ is a mixture of spins (⟨S²⟩ is 0.91, against 0.75 for a pure doublet), which makes B2GP-PLYP-D3(BJ) less sure.", "OEt keeps 1 imaginary mode, of up to 64i cm⁻¹, which pushing the atoms that way didn't remove."]}, "run_times": ["ωB97X-D3(BJ) relaxations of a neutral species, with its vibrations, and its single points in four functionals and with spin–orbit coupling, and its ions at that structure, its Hartree–Fock orbitals and its dipole in small fields, in PySCF (11 atoms): 980 s on 8 vCPUs (Intel Xeon).", "CCSD(T) in a quadruple-zeta basis, in PySCF, 12 runs (10 to 11 atoms): 272 to 3,578 s each on 16 vCPUs (AMD EPYC, Intel Xeon).", "search over the ions' shapes, conformers and spins, with the learned potential OrbMol-v2, 4 runs (3 to 11 atoms): 17 to 78 s each on 4 vCPUs (AMD EPYC, Intel Xeon).", "ωB97X-D3(BJ) relaxations of a cation, with its vibrations, and its single points in four functionals and with spin–orbit coupling, in PySCF (11 atoms): 844 s on 8 vCPUs (AMD EPYC).", "ωB97X-D3(BJ) relaxations of an anion, with its vibrations, and its single points in four functionals and with spin–orbit coupling, in PySCF (11 atoms): 1,474 s on 8 vCPUs (AMD EPYC).", "search over shapes, conformers and spins, with the learned potential OrbMol-v2 (10 atoms): 46 s on 4 vCPUs (AMD EPYC).", "ωB97X-D3(BJ) relaxations of a neutral species, with its vibrations, and its single points in four functionals and with spin–orbit coupling, and its ions at that structure, its Hartree–Fock orbitals and its dipole in small fields, in PySCF, 4 runs (1 to 10 atoms): 36 to 1,925 s each on 4 vCPUs (AMD EPYC).", "ωB97X-D3(BJ) relaxations of a cation, with its vibrations, and its single points in four functionals and with spin–orbit coupling, in PySCF, 4 runs (1 to 10 atoms): 7 to 1,386 s each on 4 vCPUs (AMD EPYC, Intel Xeon).", "ωB97X-D3(BJ) relaxations of an anion, with its vibrations, and its single points in four functionals and with spin–orbit coupling, in PySCF, 4 runs (1 to 10 atoms): 10 to 1,954 s each on 4 vCPUs (AMD EPYC, Intel Xeon).", "CCSD(T) in a quadruple-zeta basis, in PySCF, 6 runs (1 to 8 atoms): 5 to 244 s each on 4 vCPUs (AMD EPYC).", "CCSD(T) in a quadruple-zeta basis, in PySCF, 3 runs (3 atoms): 150 to 441 s each on 8 vCPUs (AMD EPYC, Intel Xeon)."]}